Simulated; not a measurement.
{"formula": "Zr6Co5Rh", "space_group": "Cmmm", "property": "electric field gradients and quadrupole couplings", "method": {"name": "r²SCAN", "program": "dft", "known_error": "In our tests on 74 crystals, none a known magnet or with a U, 83 quadrupole couplings lay typically 10% from the measured ones, but small ones can be far off, and in four salts with nearly degenerate d orbitals Fe's Mössbauer splittings were mostly 1.6 to 3 times too large."}, "notes": ["The gradients are for atoms at rest. Vzz is the tensor's principal value of largest size. A coupling is the size of eQVzz/h, for the isotope's tabulated quadrupole moment Q (Stone, IAEA, INDC(NDS)-0833, 2021). A site's number counts its element's sites in the structure's order.", "The gradients are those of the magnetic state, whose order, uneven filling of the orbitals or slight distortion can give a site a gradient or an asymmetry that the structure's symmetry forbids. Where it makes a site's atoms differ, the largest is given. An NQR line leaves out the hyperfine field of that order, which would split it.", "The remaining notes are on the crystal's structure and ground state.", "r²SCAN puts the magnetic metals Cr, Fe and Co too low in energy beside many of their compounds, so one that has been made can seem unstable, most of all where that element is among its competing phases.", "r²SCAN can give a metal moments that are too large, or that the real one lacks, and can choose the wrong order."], "caution": "Some of these results are doubtful; see the notes after them.", "values": {"sites": {"Zr1": {"Vzz_1e21_V_per_m2": 0.81, "asymmetry": 0.4, "isotope": "91Zr", "quadrupole_coupling_size_MHz": 3.44, "highest_NQR_line_MHz": 1.0}, "Zr2": {"Vzz_1e21_V_per_m2": -0.69, "asymmetry": 0.08, "isotope": "91Zr", "quadrupole_coupling_size_MHz": 2.93, "highest_NQR_line_MHz": 0.879}, "Co1": {"Vzz_1e21_V_per_m2": 1.85, "asymmetry": 0.08, "Vzz_axis": "along c", "isotope": "59Co", "quadrupole_coupling_size_MHz": 18.7, "highest_NQR_line_MHz": 4.02}, "Co2": {"Vzz_1e21_V_per_m2": -0.17, "asymmetry": 0.19, "Vzz_axis": "along c", "isotope": "59Co", "quadrupole_coupling_size_MHz": 1.71, "highest_NQR_line_MHz": 0.365}, "Co3": {"Vzz_1e21_V_per_m2": -0.59, "asymmetry": 0.33, "Vzz_axis": "along c", "isotope": "59Co", "quadrupole_coupling_size_MHz": 6.0, "highest_NQR_line_MHz": 1.27}, "Rh": {"Vzz_1e21_V_per_m2": -0.97, "asymmetry": 0.08}}}, "structure": {"cell": {"a": 4.555, "b": 13.682, "c": 6.455}, "sites": [["Zr", "4k", 0, 0, 0.2454], ["Zr", "8n", 0, 0.3314, 0.2482], ["Co", "2b", 0.5, 0, 0], ["Co", "4i", 0, 0.1655, 0], ["Co", "4j", 0, 0.1671, 0.5], ["Rh", "2c", 0.5, 0, 0.5]], "relaxed_in": "r²SCAN", "starting_structure": "a calculated one from the Alexandria database"}, "ground_state": {"method": "r²SCAN", "program": "dft", "energy_above_hull_meV_per_atom": 9, "magnetic_order": "ferromagnetic"}, "notes_on_the_results": {"notes": ["At Co2, a coarser mesh of k-points changes the gradient by 21%.", "At Co3, a coarser mesh of k-points changes the gradient by 6%.", "By Löwdin's projections, Co1's d orbitals hold 7.76 electrons, and dxy + dx²−y² − (dxz + dyz)/2 − dz² is −0.01, with z along the axis of Vzz; Co2's d orbitals hold 7.75 electrons, and dxy + dx²−y² − (dxz + dyz)/2 − dz² is −0.01, with z along the axis of Vzz; Co3's d orbitals hold 7.76 electrons, and dxy + dx²−y² − (dxz + dyz)/2 − dz² is +0.01, with z along the axis of Vzz. These counts move charge from anions to cations, so they compare only between sites with like neighbours, and to about 0.03 electron. A positive imbalance makes Vzz more positive, but uneven p orbitals, which aren't counted, often outweigh it.", "At Zr1, Zr2 and Rh, a coarser mesh of k-points may change the gradient by up to a quarter, or by 0.04 × 10²¹ V/m² where it is small."]}, "run_times": {"this_property": ["r²SCAN single point with electric field gradients, 2 runs (12 atoms, spin-polarised): 47 s (432 k-points) and 93 s (960 k-points) on 16 vCPUs (AMD EPYC).", "r²SCAN single point (12 atoms, 432 k-points, spin-polarised): 62 s on 16 vCPUs (AMD EPYC).", "Together these used 54 vCPU-minutes."]}}